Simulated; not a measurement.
{"formula": "Ba3InB9O18", "space_group": "P6_3/m", "property": "electronic permittivity and Born charges", "method": {"name": "HSE06 perturbation theory, with the ions held, on the structure from r²SCAN", "program": "dft", "known_error": "In our tests of HSE06 on 19 crystals without moments, the electronic permittivity was typically 2% from the measured one, and at worst 35% too low."}, "notes": ["The indices and the reflectance, at normal incidence, hold well below the gap and above the vibrations, and the polarisability is by Clausius and Mossotti's relation. A single permittivity is a mean over directions, and the single index and the reflectance follow from the mean electronic permittivity. The principal indices are listed lowest first, and the birefringence is their spread.", "Tensors have x along a and y in the plane of a and b, and a Born tensor is that of the atom at its site's listed position, with a row for each direction of the field. An element's sites are numbered in the structure's order.", "The remaining notes are on the crystal's structure and ground state.", "The gap in r²SCAN is typically 20 to 30% too narrow, by our tests."], "caution": "Some of these results are doubtful; see the notes after them.", "values": {"electronic_permittivity": 2.81, "refractive_index": 1.68, "principal_refractive_indices": [1.6, 1.712, 1.712], "birefringence": 0.112, "reflectance_below_the_gap": 0.064, "electronic_polarisability_Å3_per_formula_unit": 33.0, "electronic_permittivity_tensor": [[2.93, 0, 0], [0, 2.93, 0], [0, 0, 2.56]], "born_charges_e": [{"site": "Ba1", "mean": 2.72, "tensor": [[2.94, -0.01, 0], [0.01, 2.94, 0], [0, 0, 2.3]]}, {"site": "Ba2", "mean": 2.73, "tensor": [[2.77, 0.03, 0], [-0.03, 2.77, 0], [0, 0, 2.64]]}, {"site": "In", "mean": 3.51, "tensor": [[3.61, 0.29, 0], [-0.29, 3.61, 0], [0, 0, 3.31]]}, {"site": "B1", "mean": 2.14, "tensor": [[2.38, 0.29, 0], [0.38, 2.99, 0], [0, 0, 1.05]]}, {"site": "B2", "mean": 2.15, "tensor": [[2.42, 0.18, 0], [0.39, 3.07, 0.02], [0.09, 0.23, 0.96]]}, {"site": "O1", "mean": -1.84, "tensor": [[-2.41, -0.27, 0], [-0.26, -1.7, 0], [0, 0, -1.41]]}, {"site": "O2", "mean": -1.66, "tensor": [[-1.42, 0.17, 0], [0.1, -2.64, 0], [0, 0, -0.92]]}, {"site": "O3", "mean": -1.79, "tensor": [[-1.5, -0.16, 0.14], [-0.18, -2.56, -0.23], [0.11, -0.34, -1.31]]}, {"site": "O4", "mean": -1.63, "tensor": [[-1.45, 0.26, 0], [0.17, -2.61, 0.02], [0.02, 0.03, -0.83]]}]}, "structure": {"cell": {"a": 7.169, "c": 16.518}, "sites": [["Ba", "2a", 0, 0, 0.25], ["Ba", "4f", "1/3", "2/3", 0.1276], ["In", "2b", 0, 0, 0], ["B", "6h", 0.4945, 0.1153, 0.25], ["B", "12i", 0.1672, 0.446, 0.5788], ["O", "6h", 0.0839, 0.4155, 0.25], ["O", "6h", 0.4567, 0.2899, 0.25], ["O", "12i", 0.0067, 0.2438, 0.5796], ["O", "12i", 0.1208, 0.6147, 0.5783]], "relaxed_in": "r²SCAN", "starting_structure": "a calculated one from the Materials Project"}, "ground_state": {"method": "r²SCAN", "program": "dft", "energy_above_hull_meV_per_atom": 4, "magnetic_order": "none"}, "notes_on_the_results": {"notes": ["The structure's stability wasn't tested in HSE06. In r²SCAN a vibration at Γ is imaginary, at 34i cm⁻¹."]}, "run_times": {"this_property": ["HSE06 single point (62 atoms, 4 k-points): 19 s on 16 vCPUs (Intel Xeon).", "HSE06 DFPT permittivity and Born charges with their ground state (62 atoms, 4 k-points, further k-points of its own for the field's response): 52 s on 32 vCPUs (AMD EPYC).", "Together these used 33 vCPU-minutes."]}}